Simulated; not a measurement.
{"formula": "Li2W(PO4)2", "space_group": "P2_1/c", "property": "effective masses", "method": {"name": "r²SCAN+U without spin–orbit coupling or phonons, as the bare bands' conductivity masses, averaged over each edge's carriers at 300 K", "program": "The DFT code and BoltzTraP2 26.3.1"}, "notes": ["A carrier's mass is the harmonic mean over directions.", "The distance to the next band is the least at one k-point, among the states within 0.1 eV of the edge.", "A density-of-states mass is that of one band with both spins which would hold as many carriers.", "Spin–orbit coupling on its heavy atoms can change the masses markedly.", "The moments are held in their order, which a real crystal may have lost at 300 K. Another order, even of nearly the same energy, can halve or double a heavy mass.", "These masses can depend strongly on the U, and with the same U two codes differed by a quarter in one of our tests. Real carriers in such a crystal may hop as small polarons, which are left out.", "Coordinates of k are in the reciprocal axes of the conventional cell.", "The remaining notes are on the crystal's structure and ground state.", "The gap in r²SCAN+U may be too narrow, but a U on Mo or W can also open a gap in a crystal that is really a metal.", "The magnetic orders were compared without spin–orbit coupling, which is strong on W, and can change which is lowest.", "r²SCAN+U can choose the wrong magnetic order, or give one to a crystal that really has none."], "caution": "Some of these results are doubtful; see the notes after them.", "structure": {"cell": {"a": 5.07, "b": 7.934, "c": 8.959, "beta": 122.21}, "sites": [["Li", "4e", 0.0157, 0.1277, 0.4121], ["W", "2a", 0, 0, 0], ["P", "4e", 0.3363, 0.195, 0.801], ["O", "4e", 0.1926, 0.0721, 0.6529], ["O", "4e", 0.2036, 0.123, 0.2368], ["O", "4e", 0.2714, 0.157, 0.9474], ["O", "4e", 0.3016, 0.6957, 0.6108]], "relaxed_in": "r²SCAN+U (U = 3 eV on W)", "starting_structure": "a calculated one from the Alexandria database"}, "values": {"electron_mass_mₑ": 6.3, "electron_masses_by_direction_mₑ": {"at 23° from the normal to the bc plane": 4.1, "along b": 4.6, "at 2° from [10−1]": 48}, "electron_density_of_states_mass_mₑ": 4.2, "effective_density_of_conduction_states_at_300_K_per_cm3": 2.2e+20, "conduction_bottom_at": "Γ", "distance_to_the_next_conduction_band_of_its_spin_eV": 0.05, "distance_to_the_conduction_bottom_of_the_other_spin_eV": 0.99, "hole_mass_mₑ": 5.1, "hole_masses_by_direction_mₑ": {"at 14° from [10−1]": 2.9, "along b": 7.3, "at 21° from [101]": 8.9}, "hole_density_of_states_mass_mₑ": 3.9, "effective_density_of_valence_states_at_300_K_per_cm3": 1.9e+20, "valence_top_at": "zone-boundary point k = (0.5, 0, 0)", "distance_to_the_next_valence_band_of_its_spin_eV": 0.0, "distance_to_the_valence_top_of_the_other_spin_eV": 1.53}, "ground_state": {"method": "r²SCAN+U", "program": "dft", "energy_above_hull_meV_per_atom": 5, "magnetic_order": "ferromagnetic"}, "notes_on_the_results": {"notes": ["The remaining notes are on the crystal's structure and ground state.", "Learned potentials relaxed some other structures of this formula and put them higher, and DFT didn't calculate them, so one may still be lower."], "on_the_method": {"known_error": "We have no test on magnets or on bands as narrow as its electrons' and holes', whose masses depend strongly on the functional and the U, and whose real carriers often hop as small polarons."}}, "run_times": {"this_property": ["r²SCAN+U single point with band energies, 5 runs (26 atoms, 192 k-points, spin-polarised): from 50 s (bands at 63 k-points) to 84 s (bands at 104 k-points) on 16 vCPUs (Intel Xeon), summing to 5.5 min.", "BoltzTraP2, band interpolation and Boltzmann transport (26 atoms, 6 bands, 420 irreducible k-points): 8 s on 4 vCPUs (AMD EPYC).", "Together these used 89 vCPU-minutes."]}}